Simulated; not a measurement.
{"formula": "Te2Se", "space_group": "R3m", "property": "Seebeck coefficient against doping and temperature", "of": {"carriers": "holes"}, "method": {"name": "Boltzmann equation at a constant relaxation time, on r²SCAN's bands with spin–orbit coupling and without rVV10", "program": "The DFT code and BoltzTraP2 26.3.1", "known_error": "In our tests on 18 doped crystals with gaps under 1 eV in r²SCAN, it missed 76 measured coefficients by 24 μV/K in the median, and nine in ten by under 100."}, "notes": ["BoltzTraP2 interpolated the bands from 547 k-points that symmetry leaves distinct, and misses further points near the edges by about 2 meV.", "The undoped values hang on the gap, and the coefficient above all on the assumption that electrons and holes have the same relaxation time. At 300 K they hold only for a perfect crystal, since a real one's defects can outnumber so few carriers.", "Each mass is that of one parabolic band with as many holes and the same conductivity or Seebeck coefficient. Those are of the holes alone, and count the undoped crystal's own among them.", "The values without an axis are for grains of all orientations side by side.", "While one sign of carrier conducts, the coefficient depends on how the relaxation time changes with energy, and not on its length. The second set of values has scattering in proportion to the density of states, which in doped crystals missed measurements by more, nearly always falling short, and sometimes had the wrong sign.", "Doping only moves the Fermi level in the static crystal's bands, which is crude at 10²¹ per cm³. Phonon drag and polarons are left out, and whether the crystal can be so doped or so heated isn't calculated.", "The remaining notes are on the crystal's structure and ground state.", "Without spin–orbit coupling, a narrow gap in r²SCAN+rVV10 of a compound of Sb, Te, Hg or Tl can be too wide as well as too narrow.", "With spin–orbit coupling a gap in r²SCAN+rVV10 is usually too narrow, so it needn't be nearer the real one than the gap without."], "caution": "Some of these results are doubtful; see the notes after them.", "values": {"net_doping_per_cm3": [1e+18, 1e+19, 1e+20, 1e+21], "seebeck_coefficient_microvolt_per_K": {"300 K": [583, 391, 222, 101], "600 K": [73, 441, 330, 154], "900 K": [-10, 88, 339, 184]}, "seebeck_coefficient_with_scattering_by_density_of_states_microvolt_per_K": {"300 K": [441, 272, 103, 55], "600 K": [-262, -126, 208, 110], "900 K": [-170, -175, 21, 146]}, "seebeck_coefficient_by_axis_microvolt_per_K": {"a": {"300 K": [582, 389, 221, 102], "600 K": [27, 427, 330, 154], "900 K": [-46, 50, 332, 183]}, "c": {"300 K": [588, 394, 224, 98], "600 K": [228, 475, 330, 154], "900 K": [121, 215, 356, 186]}}, "conductivity_over_relaxation_time_1e18_per_ohm_m_s": {"300 K": [0.066, 0.66, 6.3, 54], "600 K": [0.33, 0.63, 5.5, 51], "900 K": [2.1, 2.1, 5.3, 47]}, "conductivity_over_relaxation_time_by_axis_1e18_per_ohm_m_s": {"a": {"300 K": [0.07, 0.7, 6.7, 57], "600 K": [0.38, 0.68, 5.8, 54], "900 K": [2.5, 2.4, 5.7, 50]}, "c": {"300 K": [0.058, 0.58, 5.6, 48], "600 K": [0.22, 0.54, 4.9, 45], "900 K": [1.3, 1.4, 4.7, 42]}}, "undoped_seebeck_coefficient_microvolt_per_K": {"300 K": -54, "600 K": -24, "900 K": -21}, "undoped_seebeck_coefficient_with_scattering_by_density_of_states_microvolt_per_K": {"300 K": -521, "600 K": -255, "900 K": -170}, "undoped_seebeck_coefficient_by_axis_microvolt_per_K": {"a": {"300 K": -105, "600 K": -66, "900 K": -56}, "c": {"300 K": 122, "600 K": 132, "900 K": 110}}, "undoped_conductivity_over_relaxation_time_1e18_per_ohm_m_s": {"300 K": 0.0045, "600 K": 0.34, "900 K": 2.1}, "undoped_conductivity_over_relaxation_time_by_axis_1e18_per_ohm_m_s": {"a": {"300 K": 0.0052, "600 K": 0.4, "900 K": 2.5}, "c": {"300 K": 0.003, "600 K": 0.22, "900 K": 1.3}}, "undoped_carriers_of_each_sign_per_cm3": {"300 K": 2.4e+16, "600 K": 2.2e+18, "900 K": 1.6e+19}, "fermi_level_below_the_valence_band_top_eV": {"300 K": [-0.1, -0.04, 0.03, 0.14], "600 K": [-0.23, -0.16, -0.04, 0.12], "900 K": [-0.27, -0.25, -0.12, 0.08]}, "conductivity_mass_in_electron_masses": {"300 K": [0.43, 0.43, 0.45, 0.52], "600 K": [0.5, 0.5, 0.51, 0.56], "900 K": [0.56, 0.56, 0.56, 0.6]}, "seebeck_mass_in_electron_masses": {"300 K": [2.0, 2.1, 2.5, 3.6], "600 K": [2.9, 3.0, 3.0, 3.2], "900 K": [2.9, 2.9, 2.9, 2.8]}, "highest_power_factor_over_relaxation_time_1e10_W_per_m_K2_s": {"300 K": 56, "600 K": 120, "900 K": 160}, "doping_at_that_power_factor_per_cm3": {"300 K": 8e+20, "600 K": 1e+21, "900 K": 1e+21}, "seebeck_coefficient_at_that_power_factor_microvolt_per_K": {"300 K": 112, "600 K": 157, "900 K": 184}, "gap_of_these_bands_eV": 0.32}, "structure": {"cell": {"a": 4.064, "c": 19.471}, "sites": [["Te", "3a", 0, 0, 0], ["Te", "3a", 0, 0, 0.237], ["Se", "3a", 0, 0, 0.4878]], "relaxed_in": "r²SCAN+rVV10", "starting_structure": "a calculated one from the Open Quantum Materials Database"}, "ground_state": {"method": "r²SCAN+rVV10", "program": "dft", "energy_above_hull_meV_per_atom": 61, "magnetic_order": "none"}, "notes_on_the_results": {"notes": ["The undoped crystal's own electrons and holes change the coefficient by 10 μV/K or more up to 10¹⁹ per cm³ at 600 K and up to 10²⁰ at 900 K, and the second set's often at heavier doping and lower temperature too. Those values, of which some even have their sign reversed, hang on the gap, and on giving electrons and holes the same relaxation time. r²SCAN usually makes a gap too narrow. HSE06 gives these bands a gap of 0.41 eV.", "The bands have a gap of 0.32 eV, against a gap of 0.62 eV without spin–orbit coupling.", "Within 0.3 eV of their top, the valence bands have maxima at a point near k = (0.19, 0.19, 0) (6 valleys, in one spin–orbit branch), at a point near k = (0.18, 0.18, 0) (6 valleys, in one spin–orbit branch, 0.07 eV lower) and at a point near k = (0.04, 0.04, 1.5) (one valley, in one spin–orbit branch, 0.08 eV lower). Here k is in the reciprocal axes of the conventional cell. Valleys with a barrier of under 15 meV between them count as one. Where the coupling parts the spins, a valley that is named for a point may lie beside it.", "The highest power factor is sought among the dopings of 10¹⁷ to 10²¹ per cm³ that give the coefficient the carriers' own sign, and leave the Fermi level within 0.5 eV of the gap. At 900 K it is still rising at one of those limits.", "The remaining notes are on the crystal's structure and ground state.", "The crystal lies 61 meV per atom above another structure of this formula, one from our own calculations in space group C2, whose strongest bonds, judged by their lengths, form chains."]}, "run_times": {"this_property": ["r²SCAN single point, 2 runs (3 atoms): 3 s (108 k-points) and 8 s (500 k-points) on 4 vCPUs (AMD EPYC).", "r²SCAN single point with band energies, 3 runs (3 atoms, 256 k-points): from 7 s (bands at 152 k-points) to 9 s (bands at 69 k-points) on 4 vCPUs (AMD EPYC), summing to 23 s.", "r²SCAN+SOC single point with band energies, 2 runs (3 atoms, 196 k-points): 13 s (bands at 21 k-points) and 21 s (bands at 58 k-points) on 4 vCPUs (AMD EPYC).", "r²SCAN+SOC single point with band energies, 2 runs (3 atoms, 196 k-points): 15 s (bands at 241 k-points) and 18 s (bands at 263 k-points) on 16 vCPUs (AMD EPYC).", "BoltzTraP2, band interpolation and Boltzmann transport (3 atoms, 12 bands, 547 irreducible k-points): 39 s on 4 vCPUs (AMD EPYC).", "BoltzTraP2, band interpolation and search for valleys (3 atoms, 12 bands, 547 irreducible k-points): 29 s on 4 vCPUs (AMD EPYC).", "Together these used 18 vCPU-minutes."]}}